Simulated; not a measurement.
{"molecule": "In(tBu)3", "what": "The cross section and rate for the ionisation of tris(tert-butyl)indium by electrons, with its polarisability, in the gas", "formula": "C12H27In", "ligands": {"tBu": "tert-butyl"}, "about": "Each species is calculated as one molecule in vacuum, in its lowest form found. Molecules are chosen to fill series, and some have never been made.", "series": ["The ions of M(tBu)3, in the gas", "The ions of InX3, in the gas", "The ions of InH₃₋ₙ(tBu)ₙ, in the gas", "The ions of InMe₃₋ₙ(tBu)ₙ, in the gas"], "method": {"structure": "The lowest form found of the neutral, a singlet, from starts that the learned potential OrbMol-v2 proposed. It was relaxed in ωB97X-D3(BJ), in PySCF.", "cross_section": "The binary-encounter-Bethe (BEB) model of Kim and Rudd (Phys. Rev. A 50, 3954), a formula with no fitted constant, on the binding and kinetic energies of Hartree–Fock orbitals from PySCF 2.15.1. Those are in def2-TZVP. The level with the largest share (100%) of the orbital that ωB97X-D3(BJ)'s ion lacks is moved to ωB97M-V's vertical ionisation energy, as is any that lies above that, and the others keep Hartree–Fock's energies, which are often too deep. The rates depend strongly on those levels, so they're rougher than the peak. It's the total over all the ions that a collision gives, but leaves out excitation followed by autoionisation. Orbitals of like energies are listed together. Atoms beyond Ne have that basis uncontracted, and SBKJC core potentials, after Huo and Kim (Chem. Phys. Lett. 319, 576). Ionisation from those cores is left out.", "on_G₀W₀'s_levels": "The same sum, on ωB97X-D3(BJ)'s orbitals in that basis, with their binding energies from PySCF's G₀W₀ (density-fitted, by analytic continuation), and with no level moved. Each estimates a band of the photoelectron spectrum, without spin–orbit coupling, though beyond about 20 eV a real band often breaks up into satellites. Levels that DFT puts deeper than 40 eV only keep DFT's energies, and are marked so. A level's make-up is Löwdin's, in the free atoms' orbitals.", "dipole_and_polarisability": "ωB97M-V without its VV10 term, in PySCF, with all electrons in x2c-TZVPPall and diffuse functions. The polarisability is the electronic part alone, from the dipole in small static fields."}, "checks_against_measurements": ["On 13 measured peak cross sections of main-group molecules (etchants, CO2 and halides of Si, Ga, Ge and Sn), BEB on Hartree–Fock's levels is off by a mean of 1.54 Å² (20.6%), and it misses the limits that were set beforehand (20% in values, 50% in their differences, and 85% of those with the right sign). Its mean signed error is -9.8%, and its largest is 3.71 Å². Its differences between related molecules are 38% off, and 10 of the 11 that are clearly not zero have the right sign. On those 13, BEB on G₀W₀'s levels is off by 22.7%, and misses the limits too. On 7 more (alcohols, oxides of nitrogen and C2H2), which are too few to judge, the two are off by 12.5% and 20.6%, or 16.1% and 19.5% with a rough value for SiMe4.", "The rates, and the cross sections away from the peak, aren't checked.", "On 240 measured photoelectron bands up to 20 eV, of 50 small closed-shell molecules with no metal (matched in order), G₀W₀ is off by a mean of 0.24 eV (1.6%) and at most 1.0 eV, which passes the limit of 3% that was set beforehand. On 58 measured first bands of closed shells, many with heavy atoms, G₀W₀ is off by a mean of 0.15 eV (1.3%) and at most 0.5 eV, which passes the limit of 3% that was set beforehand. Radicals' aren't checked.", "On 16 measured polarisabilities (of hydrides, halides, three metallocenes and OsO4), ωB97M-V is off by a mean of 0.31 Å³ (3.6%), which passes the limit of 6% that was set beforehand, as do its trends. It had no case like this one, so this counts as unchecked."], "vertical_ionisation_energy_eV": {"ωB97M-V": 7.58, "PBE0-D3(BJ)": 7.28, "r²SCAN-D4": 7.1, "B2GP-PLYP-D3(BJ)": 7.45}, "Hartree–Fock_orbitals_[binding_eV,kinetic_eV,electrons]": [[8.4, 34.9, 4, "moved to the ionisation energy"], [11.6, 28.3, 2], [12.4, 34.7, 6], [12.6, 34.1, 6], [13.8, 28.2, 6], [14.3, 27.1, 10], [14.5, 26.3, 2], [16.0, 25.8, 12], [16.5, 23.4, 4], [17.3, 21.7, 2], [19.8, 35.9, 6], [25.1, 36.0, 12], [27.0, 116.3, 10], [29.2, 38.3, 6], [96.5, 89.6, 6], [143.7, 59.7, 2], [305.1, 435.9, 24]], "BEB_cross_section_Å²": {"8 eV": 0.198, "10 eV": 1.19, "12 eV": 2.11, "15 eV": 5.04, "20 eV": 12.9, "30 eV": 24.6, "50 eV": 34.6, "70 eV": 36.8, "100 eV": 35.8, "200 eV": 28.4, "500 eV": 16.7, "1000 eV": 10.2}, "its_peak": {"eV": 74, "Å²": 36.8}, "BEB_rate_coefficient_for_Maxwellian_electrons_m³_per_s": {"kT = 2 eV": {"value": 1.4e-15, "with_the_methods'_highest_and_lowest_ionisation_energies": [1.4e-15, 1.9e-15]}, "kT = 3 eV": {"value": 8.7e-15, "with_the_methods'_highest_and_lowest_ionisation_energies": [8.7e-15, 1e-14]}, "kT = 5 eV": {"value": 5e-14, "with_the_methods'_highest_and_lowest_ionisation_energies": [5e-14, 5.4e-14]}, "kT = 10 eV": {"value": 2.5e-13, "with_the_methods'_highest_and_lowest_ionisation_energies": [2.5e-13, 2.6e-13]}}, "on_G₀W₀'s_levels": {"G₀W₀_levels_[binding_eV,kinetic_eV,electrons,make-up]": [[7.8, 36.0, 4, "62% C 2p"], [11.0, 29.8, 2, "48% C 2p, 28% In 5s"], [11.4, 35.2, 6, "74% C 2p, 23% H 1s"], [11.6, 34.7, 6, "75% C 2p, 22% H 1s"], [13.0, 29.0, 6, "57% C 2p, 42% H 1s"], [13.4, 27.8, 10, "61% C 2p, 36% H 1s"], [13.6, 26.8, 2, "61% C 2p, 36% H 1s"], [14.8, 26.4, 12, "67% C 2p, 28% H 1s"], [15.2, 23.9, 4, "67% C 2p, 27% H 1s"], [15.9, 22.2, 2, "68% C 2p, 21% H 1s"], [17.6, 37.0, 6, "40% C 2p, 29% C 2s"], [22.0, 35.8, 4, "48% C 2s, 34% H 1s"], [22.0, 40.6, 8, "46% C 2s, 32% H 1s"], [23.3, 112.9, 10, "91% In 4d"], [24.9, 37.6, 6, "62% C 2s"], [84.3, 89.9, 6, "100% In 4p", "DFT's"], [127.4, 60.5, 2, "98% In 4s", "DFT's"], [279.2, 435.5, 24, "99% C 1s", "DFT's"]], "BEB_cross_section_Å²": {"8 eV": 0.0731, "10 eV": 0.973, "12 eV": 2.15, "15 eV": 6.29, "20 eV": 15.7, "30 eV": 29.0, "50 eV": 39.5, "70 eV": 41.4, "100 eV": 40.0, "200 eV": 31.5, "500 eV": 18.4, "1000 eV": 11.2}, "its_peak": {"eV": 72, "Å²": 41.4}, "BEB_rate_coefficient_for_Maxwellian_electrons_m³_per_s": {"kT = 2 eV": 1.4e-15, "kT = 3 eV": 9.7e-15, "kT = 5 eV": 5.8e-14, "kT = 10 eV": 2.9e-13}, "agreement": "Its first level, at 7.83 eV, is 2% above ωB97M-V's vertical ionisation energy without its spin–orbit shift. Its peak is 13% above that on Hartree–Fock's levels, and its rate at kT = 3 eV is 12% above theirs."}, "in_ωB97M-V": {"dipole_moment_D": 0.16, "mean_polarisability_Å³": 28.7}, "atoms_in_ωB97X-D3(BJ)_Å": "In 0.000 0.000 0.000; C 2.362 -1.807 0.812; C 2.133 -0.456 0.125; C 2.748 0.665 0.976; C 2.798 -0.468 -1.255; H 1.927 -2.642 0.237; H 1.929 -1.837 1.824; H 3.447 -2.014 0.913; H 2.306 0.710 1.986; H 2.619 1.658 0.511; H 3.838 0.509 1.105; H 3.890 -0.636 -1.159; H 2.400 -1.270 -1.897; H 2.662 0.485 -1.791; C -0.463 -0.060 -3.048; C -0.827 0.821 -1.848; C -2.348 0.978 -1.774; C -0.180 2.205 -2.013; H -0.848 0.383 -3.988; H 0.626 -0.176 -3.164; H -0.900 -1.071 -2.967; H -2.736 1.457 -2.696; H -2.662 1.606 -0.924; H -2.858 0.006 -1.674; H -0.427 2.881 -1.176; H -0.535 2.697 -2.940; H 0.920 2.144 -2.080; C -2.567 -0.741 1.541; C -1.226 -0.048 1.808; C -0.512 -0.751 2.966; C -1.473 1.422 2.179; H -2.436 -1.801 1.260; H -3.135 -0.250 0.736; H -3.202 -0.724 2.449; H -0.329 -1.817 2.751; H 0.461 -0.288 3.198; H -1.126 -0.704 3.888; H -0.532 1.959 2.397; H -1.994 1.972 1.377; H -2.103 1.497 3.088", "run_times": ["ωB97X-D3(BJ) relaxations of a neutral species, with its vibrations, and its single points in four functionals and with spin–orbit coupling, and its ions at that structure, its Hartree–Fock orbitals and its dipole in small fields, in PySCF (40 atoms): 3,976 s on 16 vCPUs (AMD EPYC).", "ωB97X-D3(BJ) single points of a neutral and its cation, with the neutral's Hartree–Fock orbitals and G0W0 levels, in PySCF (40 atoms): 939 s on 32 vCPUs (Intel Xeon)."]}